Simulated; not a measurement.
{"series": "Responses to fields and strains: Fluorite oxides with 2 Ta on cation sites and 2 N on anion sites, in a cell of 32 formula units, stress-free", "what_changes": "the host", "about": "These values are gathered from the members' own records, and the series may have further members that aren't given here. A pair of members is compared in the methods that have both. The methods disagree on it if two put it in opposite orders, each by more than any stated margin, and it's otherwise too close to tell if one is within that margin. Signs are counted likewise. A percentage is null where the mean size is within the margin. Agreement between methods doesn't show that they're right.", "quantities": [{"quantity": "the polar phase's mean static permittivity", "methods_and_checks": ["DFT, for one domain at 0 K, from structures that the learned potential PET-MAD proposed. Each functional has its own relaxations. Against measurements, the static permittivity of stress-free cells in r²SCAN+rVV10 had errors of −31 to +145% (8 values) in HfO2 and its alloys and −11 to +27% (6 values) in ZrO2 and its alloys."], "members": [{"member": "Hf0.5Zr0.5O2", "r²SCAN+rVV10": 23.6, "r²SCAN": 24.4, "PBEsol": 24.9, "LDA": 23.4, "HSE06": 23.4}, {"member": "HfO2", "r²SCAN+rVV10": 21.9, "r²SCAN": 22.6, "PBEsol": 23.2, "LDA": 21.9, "HSE06": 21.8}, {"member": "ZrO2", "r²SCAN+rVV10": 25.8, "r²SCAN": 26.8, "PBEsol": 27.1, "LDA": 25.2, "HSE06": 25.6}], "agreement": {"margin": 0.3, "all methods": {"on_each_member's_sign": {"agree": 3, "disagree": 0}, "on_each_pair's_order": {"agree": 3, "disagree": 0}}, "r²SCAN against r²SCAN+rVV10": {"on_each_member's_sign": {"agree": 3, "disagree": 0}, "on_each_pair's_order": {"agree": 3, "disagree": 0}, "mean_difference": 0.833, "mean_absolute_difference_as_percent_of_the_mean_size": 3.5, "mean_absolute_difference_in_changes_between_members_as_percent_of_their_mean_size": 7.7}, "PBEsol against r²SCAN+rVV10": {"on_each_member's_sign": {"agree": 3, "disagree": 0}, "on_each_pair's_order": {"agree": 3, "disagree": 0}, "mean_difference": 1.3, "mean_absolute_difference_as_percent_of_the_mean_size": 5.5, "mean_absolute_difference_in_changes_between_members_as_percent_of_their_mean_size": 0.0}, "LDA against r²SCAN+rVV10": {"on_each_member's_sign": {"agree": 3, "disagree": 0}, "on_each_pair's_order": {"agree": 3, "disagree": 0}, "mean_difference": -0.267, "mean_absolute_difference_as_percent_of_the_mean_size": 1.1, "mean_absolute_difference_in_changes_between_members_as_percent_of_their_mean_size": 15.4}, "HSE06 against r²SCAN+rVV10": {"on_each_member's_sign": {"agree": 3, "disagree": 0}, "on_each_pair's_order": {"agree": 3, "disagree": 0}, "mean_difference": -0.167, "mean_absolute_difference_as_percent_of_the_mean_size": 0.7, "mean_absolute_difference_in_changes_between_members_as_percent_of_their_mean_size": 2.6}}}, {"quantity": "the polar phase's e33, in C/m²", "methods_and_checks": ["DFT, for one domain at 0 K, from structures that the learned potential PET-MAD proposed. Each functional has its own relaxations. Signs are for an axis along the polarisation, as counted from the fluorite structure. This quantity wasn't checked against measurements in HfO2 or ZrO2."], "members": [{"member": "Hf0.5Zr0.5O2", "r²SCAN+rVV10": -1.42, "r²SCAN": -1.31, "PBEsol": -1.33, "LDA": -1.48, "HSE06": -1.3}, {"member": "HfO2", "r²SCAN+rVV10": -1.35, "r²SCAN": -1.26, "PBEsol": -1.28, "LDA": -1.39, "HSE06": -1.3}, {"member": "ZrO2", "r²SCAN+rVV10": -1.63, "r²SCAN": -1.5, "PBEsol": -1.5, "LDA": -1.68, "HSE06": -1.43}], "agreement": {"margin": 0.015, "all methods": {"on_each_member's_sign": {"agree": 3, "disagree": 0}, "on_each_pair's_order": {"agree": 2, "disagree": 0, "too_close_to_tell": 1}}, "r²SCAN against r²SCAN+rVV10": {"on_each_member's_sign": {"agree": 3, "disagree": 0}, "on_each_pair's_order": {"agree": 3, "disagree": 0}, "mean_difference": 0.11, "mean_absolute_difference_as_percent_of_the_mean_size": 7.5, "mean_absolute_difference_in_changes_between_members_as_percent_of_their_mean_size": 14.3}, "PBEsol against r²SCAN+rVV10": {"on_each_member's_sign": {"agree": 3, "disagree": 0}, "on_each_pair's_order": {"agree": 3, "disagree": 0}, "mean_difference": 0.0967, "mean_absolute_difference_as_percent_of_the_mean_size": 6.6, "mean_absolute_difference_in_changes_between_members_as_percent_of_their_mean_size": 21.4}, "LDA against r²SCAN+rVV10": {"on_each_member's_sign": {"agree": 3, "disagree": 0}, "on_each_pair's_order": {"agree": 3, "disagree": 0}, "mean_difference": -0.05, "mean_absolute_difference_as_percent_of_the_mean_size": 3.4, "mean_absolute_difference_in_changes_between_members_as_percent_of_their_mean_size": 7.1}, "HSE06 against r²SCAN+rVV10": {"on_each_member's_sign": {"agree": 3, "disagree": 0}, "on_each_pair's_order": {"agree": 2, "disagree": 0, "too_close_to_tell": 1}, "mean_difference": 0.123, "mean_absolute_difference_as_percent_of_the_mean_size": 8.4, "mean_absolute_difference_in_changes_between_members_as_percent_of_their_mean_size": 53.6}}}, {"quantity": "the polar phase's d33 with its plane clamped, in pm/V", "methods_and_checks": ["DFT, for one domain at 0 K, from structures that the learned potential PET-MAD proposed. Each functional has its own relaxations. Signs are for an axis along the polarisation, as counted from the fluorite structure. This quantity wasn't checked against measurements in HfO2 or ZrO2."], "members": [{"member": "Hf0.5Zr0.5O2", "r²SCAN+rVV10": -3.54, "r²SCAN": -3.25, "PBEsol": -3.45, "LDA": -3.71, "HSE06": -3.14}, {"member": "HfO2", "r²SCAN+rVV10": -3.25, "r²SCAN": -3.03, "PBEsol": -3.22, "LDA": -3.36, "HSE06": -3.06}, {"member": "ZrO2", "r²SCAN+rVV10": -4.22, "r²SCAN": -3.87, "PBEsol": -4.02, "LDA": -4.38, "HSE06": -3.53}], "agreement": {"margin": 0.05, "all methods": {"on_each_member's_sign": {"agree": 3, "disagree": 0}, "on_each_pair's_order": {"agree": 3, "disagree": 0}}, "r²SCAN against r²SCAN+rVV10": {"on_each_member's_sign": {"agree": 3, "disagree": 0}, "on_each_pair's_order": {"agree": 3, "disagree": 0}, "mean_difference": 0.287, "mean_absolute_difference_as_percent_of_the_mean_size": 7.8, "mean_absolute_difference_in_changes_between_members_as_percent_of_their_mean_size": 13.4}, "PBEsol against r²SCAN+rVV10": {"on_each_member's_sign": {"agree": 3, "disagree": 0}, "on_each_pair's_order": {"agree": 3, "disagree": 0}, "mean_difference": 0.107, "mean_absolute_difference_as_percent_of_the_mean_size": 2.9, "mean_absolute_difference_in_changes_between_members_as_percent_of_their_mean_size": 17.5}, "LDA against r²SCAN+rVV10": {"on_each_member's_sign": {"agree": 3, "disagree": 0}, "on_each_pair's_order": {"agree": 3, "disagree": 0}, "mean_difference": -0.147, "mean_absolute_difference_as_percent_of_the_mean_size": 4.0, "mean_absolute_difference_in_changes_between_members_as_percent_of_their_mean_size": 6.2}, "HSE06 against r²SCAN+rVV10": {"on_each_member's_sign": {"agree": 3, "disagree": 0}, "on_each_pair's_order": {"agree": 3, "disagree": 0}, "mean_difference": 0.427, "mean_absolute_difference_as_percent_of_the_mean_size": 11.6, "mean_absolute_difference_in_changes_between_members_as_percent_of_their_mean_size": 51.5}}}, {"quantity": "the tetragonal phase's mean static permittivity", "methods_and_checks": ["DFT, for one domain at 0 K, from structures that the learned potential PET-MAD proposed. Each functional has its own relaxations. Against measurements, the static permittivity of stress-free cells in r²SCAN+rVV10 had errors of −31 to +145% (8 values) in HfO2 and its alloys and −11 to +27% (6 values) in ZrO2 and its alloys."], "members": [{"member": "Hf0.5Zr0.5O2", "note": "In r²SCAN and HSE06 the tetragonal cell has distorted with the cell's own period, and only 43 to 47% of the Hf and Zr that could have eight bonds keep them. That can halve its permittivity. The other methods are in a less distorted form. In r²SCAN+rVV10 the tetragonal cell would deform if it were wholly free, so its permittivity is only that of a held cell. The other methods weren't tested for that.", "PBEsol": 61.2, "LDA": 54.2, "HSE06": 35.4}, {"member": "HfO2", "note": "In every method the tetragonal cell has distorted with the cell's own period, and only 27 to 67% of the Hf and Zr that could have eight bonds keep them. That can halve its permittivity.", "r²SCAN+rVV10": 36.4, "r²SCAN": 29.9, "PBEsol": 32.8, "LDA": 39.7, "HSE06": 27.5}, {"member": "ZrO2", "r²SCAN+rVV10": 50.6, "r²SCAN": 52.2, "PBEsol": 67.1, "LDA": 44.5, "HSE06": 49.1}]}, {"quantity": "the monoclinic phase's mean static permittivity", "methods_and_checks": ["DFT, for one domain at 0 K, from structures that the learned potential PET-MAD proposed. Each functional has its own relaxations. Against measurements, the static permittivity of stress-free cells in r²SCAN+rVV10 had errors of −31 to +145% (8 values) in HfO2 and its alloys and −11 to +27% (6 values) in ZrO2 and its alloys."], "members": [{"member": "Hf0.5Zr0.5O2", "r²SCAN+rVV10": 19.0, "r²SCAN": 19.3, "PBEsol": 19.9, "LDA": 18.9, "HSE06": 18.6}, {"member": "HfO2", "r²SCAN+rVV10": 18.0, "r²SCAN": 18.4, "PBEsol": 18.9, "LDA": 18.1, "HSE06": 17.7}, {"member": "ZrO2", "r²SCAN+rVV10": 20.4, "r²SCAN": 20.7, "PBEsol": 21.2, "LDA": 20.1, "HSE06": 19.8}], "agreement": {"margin": 0.2, "all methods": {"on_each_member's_sign": {"agree": 3, "disagree": 0}, "on_each_pair's_order": {"agree": 3, "disagree": 0}}, "r²SCAN against r²SCAN+rVV10": {"on_each_member's_sign": {"agree": 3, "disagree": 0}, "on_each_pair's_order": {"agree": 3, "disagree": 0}, "mean_difference": 0.333, "mean_absolute_difference_as_percent_of_the_mean_size": 1.7, "mean_absolute_difference_in_changes_between_members_as_percent_of_their_mean_size": 4.2}, "PBEsol against r²SCAN+rVV10": {"on_each_member's_sign": {"agree": 3, "disagree": 0}, "on_each_pair's_order": {"agree": 3, "disagree": 0}, "mean_difference": 0.867, "mean_absolute_difference_as_percent_of_the_mean_size": 4.5, "mean_absolute_difference_in_changes_between_members_as_percent_of_their_mean_size": 4.2}, "LDA against r²SCAN+rVV10": {"on_each_member's_sign": {"agree": 3, "disagree": 0}, "on_each_pair's_order": {"agree": 3, "disagree": 0}, "mean_difference": -0.1, "mean_absolute_difference_as_percent_of_the_mean_size": 0.9, "mean_absolute_difference_in_changes_between_members_as_percent_of_their_mean_size": 16.7}, "HSE06 against r²SCAN+rVV10": {"on_each_member's_sign": {"agree": 3, "disagree": 0}, "on_each_pair's_order": {"agree": 3, "disagree": 0}, "mean_difference": -0.433, "mean_absolute_difference_as_percent_of_the_mean_size": 2.3, "mean_absolute_difference_in_changes_between_members_as_percent_of_their_mean_size": 12.5}}}]}